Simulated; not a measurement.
{"series": "on α-cristobalite SiO₂(101) with 4.9 single silanols per nm²: first AlMe₃ monomer binds at O–H and loses Me as CH₄; and in this step HY replaces the grafted group's Me with Y, releasing CH₄", "what_changes": "the molecule HY", "about": "These values are gathered from the members' own records, and the series may have further members that aren't given here. A pair of members is compared in the methods that have both. The methods disagree on it if two put it in opposite orders, each by more than any stated margin, and it's otherwise too close to tell if one is within that margin. Signs are counted likewise. A percentage is null where the mean size is within the margin. Agreement between methods doesn't show that they're right.", "quantities": [{"quantity": "the barrier from the lowest earlier minimum on the surface to the saddle, in eV", "methods_and_checks": ["Plane-wave PAW DFT on slabs in the DFT code, with no zero-point terms. A learned potential proposed the structures, r²SCAN+rVV10 converged them, and any other method is a single point on those. This sort of step missed our check against measurements. Against 4 measured apparent activation energies, of silanes with silica's OH and of water with Al–CH₃, with zero-point terms added, r²SCAN+rVV10 was off by 0.27 eV on average (31% of their mean size), and too low in 2. On the same structures the error was 0.26 eV (30%) in HSE06-D3(BJ), 0.28 eV (33%) in rev-vdW-DF2, 0.48 eV (56%) in RPBE. Of 5 differences over 0.3 eV between those cases, r²SCAN+rVV10 had the right sign in 3, and was off by 0.45 eV (55%) on average. One reference was measured in supercritical CO₂, and one is our slope through two measured rates. No barrier of a metal precursor, or on a nitride, was checked. As a rough test of energies, one molecule's ligand exchanges in r²SCAN+rVV10 released this share of a whole cycle's measured heat, which includes the film's condensation: 72% for Al₂O₃. RPBE has no dispersion term, so can put a state that dispersion binds, as it does a large adsorbed molecule, far too high. The methods' agreement is therefore also counted without it. A value “on a cluster” is a hybrid's on the slab, corrected to the named method on a cluster that is cut from it, and so isn't independent of that hybrid's."], "members": [{"member": "H₂O", "note": "Its own record lists a doubt.", "r²SCAN+rVV10": 0.72, "CCSD(T) on a cluster": 1.02, "HSE06-D3(BJ)": 0.85, "rev-vdW-DF2": 0.71, "RPBE": 0.9, "ωB97M-V": 0.99}, {"member": "NH₃", "note": "Its own record lists a doubt.", "r²SCAN+rVV10": 0.84, "CCSD(T) on a cluster": 1.08, "HSE06-D3(BJ)": 0.94, "rev-vdW-DF2": 0.83, "RPBE": 1.0, "ωB97M-V": 1.04}, {"member": "N₂H₄", "note": "Its own record lists a doubt.", "r²SCAN+rVV10": 0.82, "CCSD(T) on a cluster": 1.1, "HSE06-D3(BJ)": 0.96, "rev-vdW-DF2": 0.8, "RPBE": 1.08, "ωB97M-V": 1.06}], "agreement": {"margin": 0.03, "all methods but CCSD(T) on a cluster and RPBE": {"on_each_member's_sign": {"agree": 3, "disagree": 0}, "on_each_pair's_order": {"agree": 2, "disagree": 0, "too_close_to_tell": 1}}, "all methods": {"on_each_member's_sign": {"agree": 3, "disagree": 0}, "on_each_pair's_order": {"agree": 2, "disagree": 0, "too_close_to_tell": 1}}, "HSE06-D3(BJ) against r²SCAN+rVV10": {"on_each_member's_sign": {"agree": 3, "disagree": 0}, "on_each_pair's_order": {"agree": 2, "disagree": 0, "too_close_to_tell": 1}, "mean_difference": 0.123, "mean_absolute_difference_as_percent_of_the_mean_size": 15.5, "mean_absolute_difference_in_changes_between_members_as_percent_of_their_mean_size": 33.3}, "rev-vdW-DF2 against r²SCAN+rVV10": {"on_each_member's_sign": {"agree": 3, "disagree": 0}, "on_each_pair's_order": {"agree": 2, "disagree": 0, "too_close_to_tell": 1}, "mean_difference": -0.0133, "mean_absolute_difference_as_percent_of_the_mean_size": 1.7, "mean_absolute_difference_in_changes_between_members_as_percent_of_their_mean_size": 8.3}, "ωB97M-V against r²SCAN+rVV10": {"on_each_member's_sign": {"agree": 3, "disagree": 0}, "on_each_pair's_order": {"agree": 2, "disagree": 0, "too_close_to_tell": 1}, "mean_difference": 0.237, "mean_absolute_difference_as_percent_of_the_mean_size": 29.8, "mean_absolute_difference_in_changes_between_members_as_percent_of_their_mean_size": 58.3}, "CCSD(T) on a cluster against r²SCAN+rVV10": {"on_each_member's_sign": {"agree": 3, "disagree": 0}, "on_each_pair's_order": {"agree": 2, "disagree": 0, "too_close_to_tell": 1}, "mean_difference": 0.273, "mean_absolute_difference_as_percent_of_the_mean_size": 34.5, "mean_absolute_difference_in_changes_between_members_as_percent_of_their_mean_size": 50.0}, "RPBE against r²SCAN+rVV10": {"on_each_member's_sign": {"agree": 3, "disagree": 0}, "on_each_pair's_order": {"agree": 2, "disagree": 0, "too_close_to_tell": 1}, "mean_difference": 0.2, "mean_absolute_difference_as_percent_of_the_mean_size": 25.2, "mean_absolute_difference_in_changes_between_members_as_percent_of_their_mean_size": 83.3}}}, {"quantity": "the largest rise on the whole way from the reactants to the products, any desorption included, in eV", "methods_and_checks": ["Plane-wave PAW DFT on slabs in the DFT code, with no zero-point terms. A learned potential proposed the structures, r²SCAN+rVV10 converged them, and any other method is a single point on those. This sort of step missed our check against measurements. Against 4 measured apparent activation energies, of silanes with silica's OH and of water with Al–CH₃, with zero-point terms added, r²SCAN+rVV10 was off by 0.27 eV on average (31% of their mean size), and too low in 2. On the same structures the error was 0.26 eV (30%) in HSE06-D3(BJ), 0.28 eV (33%) in rev-vdW-DF2, 0.48 eV (56%) in RPBE. Of 5 differences over 0.3 eV between those cases, r²SCAN+rVV10 had the right sign in 3, and was off by 0.45 eV (55%) on average. One reference was measured in supercritical CO₂, and one is our slope through two measured rates. No barrier of a metal precursor, or on a nitride, was checked. As a rough test of energies, one molecule's ligand exchanges in r²SCAN+rVV10 released this share of a whole cycle's measured heat, which includes the film's condensation: 72% for Al₂O₃. RPBE has no dispersion term, so can put a state that dispersion binds, as it does a large adsorbed molecule, far too high. The methods' agreement is therefore also counted without it. A value “on a cluster” is a hybrid's on the slab, corrected to the named method on a cluster that is cut from it, and so isn't independent of that hybrid's."], "members": [{"member": "H₂O", "note": "Its own record lists a doubt.", "r²SCAN+rVV10": 0.72, "CCSD(T) on a cluster": 1.02, "HSE06-D3(BJ)": 0.85, "rev-vdW-DF2": 0.71, "RPBE": 0.9, "ωB97M-V": 0.99}, {"member": "NH₃", "note": "Its own record lists a doubt.", "r²SCAN+rVV10": 0.84, "CCSD(T) on a cluster": 1.08, "HSE06-D3(BJ)": 0.94, "rev-vdW-DF2": 0.83, "RPBE": 1.0, "ωB97M-V": 1.04}, {"member": "N₂H₄", "note": "Its own record lists a doubt.", "r²SCAN+rVV10": 0.82, "CCSD(T) on a cluster": 1.1, "HSE06-D3(BJ)": 0.96, "rev-vdW-DF2": 0.8, "RPBE": 1.08, "ωB97M-V": 1.06}], "agreement": {"margin": 0.03, "all methods but CCSD(T) on a cluster and RPBE": {"on_each_member's_sign": {"agree": 3, "disagree": 0}, "on_each_pair's_order": {"agree": 2, "disagree": 0, "too_close_to_tell": 1}}, "all methods": {"on_each_member's_sign": {"agree": 3, "disagree": 0}, "on_each_pair's_order": {"agree": 2, "disagree": 0, "too_close_to_tell": 1}}, "HSE06-D3(BJ) against r²SCAN+rVV10": {"on_each_member's_sign": {"agree": 3, "disagree": 0}, "on_each_pair's_order": {"agree": 2, "disagree": 0, "too_close_to_tell": 1}, "mean_difference": 0.123, "mean_absolute_difference_as_percent_of_the_mean_size": 15.5, "mean_absolute_difference_in_changes_between_members_as_percent_of_their_mean_size": 33.3}, "rev-vdW-DF2 against r²SCAN+rVV10": {"on_each_member's_sign": {"agree": 3, "disagree": 0}, "on_each_pair's_order": {"agree": 2, "disagree": 0, "too_close_to_tell": 1}, "mean_difference": -0.0133, "mean_absolute_difference_as_percent_of_the_mean_size": 1.7, "mean_absolute_difference_in_changes_between_members_as_percent_of_their_mean_size": 8.3}, "ωB97M-V against r²SCAN+rVV10": {"on_each_member's_sign": {"agree": 3, "disagree": 0}, "on_each_pair's_order": {"agree": 2, "disagree": 0, "too_close_to_tell": 1}, "mean_difference": 0.237, "mean_absolute_difference_as_percent_of_the_mean_size": 29.8, "mean_absolute_difference_in_changes_between_members_as_percent_of_their_mean_size": 58.3}, "CCSD(T) on a cluster against r²SCAN+rVV10": {"on_each_member's_sign": {"agree": 3, "disagree": 0}, "on_each_pair's_order": {"agree": 2, "disagree": 0, "too_close_to_tell": 1}, "mean_difference": 0.273, "mean_absolute_difference_as_percent_of_the_mean_size": 34.5, "mean_absolute_difference_in_changes_between_members_as_percent_of_their_mean_size": 50.0}, "RPBE against r²SCAN+rVV10": {"on_each_member's_sign": {"agree": 3, "disagree": 0}, "on_each_pair's_order": {"agree": 2, "disagree": 0, "too_close_to_tell": 1}, "mean_difference": 0.2, "mean_absolute_difference_as_percent_of_the_mean_size": 25.2, "mean_absolute_difference_in_changes_between_members_as_percent_of_their_mean_size": 83.3}}}, {"quantity": "the saddle's energy from the gas, in eV", "methods_and_checks": ["Plane-wave PAW DFT on slabs in the DFT code, with no zero-point terms. A learned potential proposed the structures, r²SCAN+rVV10 converged them, and any other method is a single point on those. This sort of step missed our check against measurements. Against 4 measured apparent activation energies, of silanes with silica's OH and of water with Al–CH₃, with zero-point terms added, r²SCAN+rVV10 was off by 0.27 eV on average (31% of their mean size), and too low in 2. On the same structures the error was 0.26 eV (30%) in HSE06-D3(BJ), 0.28 eV (33%) in rev-vdW-DF2, 0.48 eV (56%) in RPBE. Of 5 differences over 0.3 eV between those cases, r²SCAN+rVV10 had the right sign in 3, and was off by 0.45 eV (55%) on average. One reference was measured in supercritical CO₂, and one is our slope through two measured rates. No barrier of a metal precursor, or on a nitride, was checked. As a rough test of energies, one molecule's ligand exchanges in r²SCAN+rVV10 released this share of a whole cycle's measured heat, which includes the film's condensation: 72% for Al₂O₃. RPBE has no dispersion term, so can put a state that dispersion binds, as it does a large adsorbed molecule, far too high. The methods' agreement is therefore also counted without it. A value “on a cluster” is a hybrid's on the slab, corrected to the named method on a cluster that is cut from it, and so isn't independent of that hybrid's."], "members": [{"member": "H₂O", "note": "Its own record lists a doubt.", "r²SCAN+rVV10": -0.22, "CCSD(T) on a cluster": 0.13, "HSE06-D3(BJ)": -0.1, "rev-vdW-DF2": -0.18, "RPBE": 0.17, "ωB97M-V": 0.1}, {"member": "NH₃", "note": "Its own record lists a doubt.", "r²SCAN+rVV10": -0.16, "CCSD(T) on a cluster": 0.1, "HSE06-D3(BJ)": -0.1, "rev-vdW-DF2": -0.14, "RPBE": 0.18, "ωB97M-V": 0.08}, {"member": "N₂H₄", "note": "Its own record lists a doubt.", "r²SCAN+rVV10": -0.29, "CCSD(T) on a cluster": -0.01, "HSE06-D3(BJ)": -0.19, "rev-vdW-DF2": -0.27, "RPBE": 0.3, "ωB97M-V": -0.01}], "agreement": {"margin": 0.03, "all methods but CCSD(T) on a cluster and RPBE": {"on_each_member's_sign": {"agree": 0, "disagree": 2, "too_close_to_tell": 1}, "on_each_pair's_order": {"agree": 2, "disagree": 0, "too_close_to_tell": 1}}, "all methods": {"on_each_member's_sign": {"agree": 0, "disagree": 3}, "on_each_pair's_order": {"agree": 0, "disagree": 2, "too_close_to_tell": 1}}, "HSE06-D3(BJ) against r²SCAN+rVV10": {"on_each_member's_sign": {"agree": 3, "disagree": 0}, "on_each_pair's_order": {"agree": 2, "disagree": 0, "too_close_to_tell": 1}, "mean_difference": 0.0933, "mean_absolute_difference_as_percent_of_the_mean_size": 41.8, "mean_absolute_difference_in_changes_between_members_as_percent_of_their_mean_size": 46.2}, "rev-vdW-DF2 against r²SCAN+rVV10": {"on_each_member's_sign": {"agree": 3, "disagree": 0}, "on_each_pair's_order": {"agree": 3, "disagree": 0}, "mean_difference": 0.0267, "mean_absolute_difference_as_percent_of_the_mean_size": 11.9, "mean_absolute_difference_in_changes_between_members_as_percent_of_their_mean_size": 15.4}, "ωB97M-V against r²SCAN+rVV10": {"on_each_member's_sign": {"agree": 0, "disagree": 2, "too_close_to_tell": 1}, "on_each_pair's_order": {"agree": 2, "disagree": 0, "too_close_to_tell": 1}, "mean_difference": 0.28, "mean_absolute_difference_as_percent_of_the_mean_size": 125.4, "mean_absolute_difference_in_changes_between_members_as_percent_of_their_mean_size": 61.5}, "CCSD(T) on a cluster against r²SCAN+rVV10": {"on_each_member's_sign": {"agree": 0, "disagree": 2, "too_close_to_tell": 1}, "on_each_pair's_order": {"agree": 2, "disagree": 0, "too_close_to_tell": 1}, "mean_difference": 0.297, "mean_absolute_difference_as_percent_of_the_mean_size": 132.8, "mean_absolute_difference_in_changes_between_members_as_percent_of_their_mean_size": 69.2}, "RPBE against r²SCAN+rVV10": {"on_each_member's_sign": {"agree": 0, "disagree": 3}, "on_each_pair's_order": {"agree": 0, "disagree": 2, "too_close_to_tell": 1}, "mean_difference": 0.44, "mean_absolute_difference_as_percent_of_the_mean_size": 197.0, "mean_absolute_difference_in_changes_between_members_as_percent_of_their_mean_size": 192.3}}}, {"quantity": "the adsorption energy, in eV", "methods_and_checks": ["Plane-wave PAW DFT on slabs in the DFT code, with no zero-point terms. A learned potential proposed the structures, r²SCAN+rVV10 converged them, and any other method is a single point on those. This sort of step missed our check against measurements. Against 4 measured apparent activation energies, of silanes with silica's OH and of water with Al–CH₃, with zero-point terms added, r²SCAN+rVV10 was off by 0.27 eV on average (31% of their mean size), and too low in 2. On the same structures the error was 0.26 eV (30%) in HSE06-D3(BJ), 0.28 eV (33%) in rev-vdW-DF2, 0.48 eV (56%) in RPBE. Of 5 differences over 0.3 eV between those cases, r²SCAN+rVV10 had the right sign in 3, and was off by 0.45 eV (55%) on average. One reference was measured in supercritical CO₂, and one is our slope through two measured rates. No barrier of a metal precursor, or on a nitride, was checked. As a rough test of energies, one molecule's ligand exchanges in r²SCAN+rVV10 released this share of a whole cycle's measured heat, which includes the film's condensation: 72% for Al₂O₃. RPBE has no dispersion term, so can put a state that dispersion binds, as it does a large adsorbed molecule, far too high. The methods' agreement is therefore also counted without it. A value “on a cluster” is a hybrid's on the slab, corrected to the named method on a cluster that is cut from it, and so isn't independent of that hybrid's."], "members": [{"member": "H₂O", "note": "Its own record lists a doubt. In its adsorbed state a bond of the surface's own has already changed.", "r²SCAN+rVV10": -0.94, "CCSD(T) on a cluster": -0.89, "HSE06-D3(BJ)": -0.95, "rev-vdW-DF2": -0.89, "RPBE": -0.72, "ωB97M-V": -0.89}, {"member": "NH₃", "note": "Its own record lists a doubt. In its adsorbed state a bond of the surface's own has already changed.", "r²SCAN+rVV10": -0.99, "CCSD(T) on a cluster": -0.98, "HSE06-D3(BJ)": -1.05, "rev-vdW-DF2": -0.97, "RPBE": -0.82, "ωB97M-V": -0.96}, {"member": "N₂H₄", "note": "Its own record lists a doubt. In its adsorbed state a bond of the surface's own has already changed.", "r²SCAN+rVV10": -1.11, "CCSD(T) on a cluster": -1.1, "HSE06-D3(BJ)": -1.15, "rev-vdW-DF2": -1.07, "RPBE": -0.79, "ωB97M-V": -1.08}], "agreement": {"margin": 0.03, "all methods but CCSD(T) on a cluster and RPBE": {"on_each_member's_sign": {"agree": 3, "disagree": 0}, "on_each_pair's_order": {"agree": 3, "disagree": 0}}, "all methods": {"on_each_member's_sign": {"agree": 3, "disagree": 0}, "on_each_pair's_order": {"agree": 2, "disagree": 0, "too_close_to_tell": 1}}, "HSE06-D3(BJ) against r²SCAN+rVV10": {"on_each_member's_sign": {"agree": 3, "disagree": 0}, "on_each_pair's_order": {"agree": 3, "disagree": 0}, "mean_difference": -0.0367, "mean_absolute_difference_as_percent_of_the_mean_size": 3.6, "mean_absolute_difference_in_changes_between_members_as_percent_of_their_mean_size": 29.4}, "rev-vdW-DF2 against r²SCAN+rVV10": {"on_each_member's_sign": {"agree": 3, "disagree": 0}, "on_each_pair's_order": {"agree": 3, "disagree": 0}, "mean_difference": 0.0367, "mean_absolute_difference_as_percent_of_the_mean_size": 3.6, "mean_absolute_difference_in_changes_between_members_as_percent_of_their_mean_size": 17.6}, "ωB97M-V against r²SCAN+rVV10": {"on_each_member's_sign": {"agree": 3, "disagree": 0}, "on_each_pair's_order": {"agree": 3, "disagree": 0}, "mean_difference": 0.0367, "mean_absolute_difference_as_percent_of_the_mean_size": 3.6, "mean_absolute_difference_in_changes_between_members_as_percent_of_their_mean_size": 11.8}, "CCSD(T) on a cluster against r²SCAN+rVV10": {"on_each_member's_sign": {"agree": 3, "disagree": 0}, "on_each_pair's_order": {"agree": 3, "disagree": 0}, "mean_difference": 0.0233, "mean_absolute_difference_as_percent_of_the_mean_size": 2.3, "mean_absolute_difference_in_changes_between_members_as_percent_of_their_mean_size": 23.5}, "RPBE against r²SCAN+rVV10": {"on_each_member's_sign": {"agree": 3, "disagree": 0}, "on_each_pair's_order": {"agree": 2, "disagree": 0, "too_close_to_tell": 1}, "mean_difference": 0.237, "mean_absolute_difference_as_percent_of_the_mean_size": 23.4, "mean_absolute_difference_in_changes_between_members_as_percent_of_their_mean_size": 88.2}}}, {"quantity": "the reaction energy, in eV", "methods_and_checks": ["Plane-wave PAW DFT on slabs in the DFT code, with no zero-point terms. A learned potential proposed the structures, r²SCAN+rVV10 converged them, and any other method is a single point on those. This sort of step missed our check against measurements. Against 4 measured apparent activation energies, of silanes with silica's OH and of water with Al–CH₃, with zero-point terms added, r²SCAN+rVV10 was off by 0.27 eV on average (31% of their mean size), and too low in 2. On the same structures the error was 0.26 eV (30%) in HSE06-D3(BJ), 0.28 eV (33%) in rev-vdW-DF2, 0.48 eV (56%) in RPBE. Of 5 differences over 0.3 eV between those cases, r²SCAN+rVV10 had the right sign in 3, and was off by 0.45 eV (55%) on average. One reference was measured in supercritical CO₂, and one is our slope through two measured rates. No barrier of a metal precursor, or on a nitride, was checked. As a rough test of energies, one molecule's ligand exchanges in r²SCAN+rVV10 released this share of a whole cycle's measured heat, which includes the film's condensation: 72% for Al₂O₃. RPBE has no dispersion term, so can put a state that dispersion binds, as it does a large adsorbed molecule, far too high. The methods' agreement is therefore also counted without it. A value “on a cluster” is a hybrid's on the slab, corrected to the named method on a cluster that is cut from it, and so isn't independent of that hybrid's."], "members": [{"member": "H₂O", "note": "Its own record lists a doubt.", "r²SCAN+rVV10": -1.9, "HSE06-D3(BJ)": -1.78, "rev-vdW-DF2": -1.85, "RPBE": -1.82, "ωB97M-V": -1.82}, {"member": "NH₃", "note": "Its own record lists a doubt.", "r²SCAN+rVV10": -1.23, "HSE06-D3(BJ)": -1.17, "rev-vdW-DF2": -1.23, "RPBE": -1.17, "ωB97M-V": -1.14}, {"member": "N₂H₄", "note": "Its own record lists a doubt.", "r²SCAN+rVV10": -1.49, "HSE06-D3(BJ)": -1.39, "rev-vdW-DF2": -1.46, "RPBE": -1.05, "ωB97M-V": -1.4}], "agreement": {"margin": 0.03, "all methods but RPBE": {"on_each_member's_sign": {"agree": 3, "disagree": 0}, "on_each_pair's_order": {"agree": 3, "disagree": 0}}, "all methods": {"on_each_member's_sign": {"agree": 3, "disagree": 0}, "on_each_pair's_order": {"agree": 2, "disagree": 1}}, "HSE06-D3(BJ) against r²SCAN+rVV10": {"on_each_member's_sign": {"agree": 3, "disagree": 0}, "on_each_pair's_order": {"agree": 3, "disagree": 0}, "mean_difference": 0.0933, "mean_absolute_difference_as_percent_of_the_mean_size": 6.1, "mean_absolute_difference_in_changes_between_members_as_percent_of_their_mean_size": 9.0}, "rev-vdW-DF2 against r²SCAN+rVV10": {"on_each_member's_sign": {"agree": 3, "disagree": 0}, "on_each_pair's_order": {"agree": 3, "disagree": 0}, "mean_difference": 0.0267, "mean_absolute_difference_as_percent_of_the_mean_size": 1.7, "mean_absolute_difference_in_changes_between_members_as_percent_of_their_mean_size": 7.5}, "ωB97M-V against r²SCAN+rVV10": {"on_each_member's_sign": {"agree": 3, "disagree": 0}, "on_each_pair's_order": {"agree": 3, "disagree": 0}, "mean_difference": 0.0867, "mean_absolute_difference_as_percent_of_the_mean_size": 5.6, "mean_absolute_difference_in_changes_between_members_as_percent_of_their_mean_size": 1.5}, "RPBE against r²SCAN+rVV10": {"on_each_member's_sign": {"agree": 3, "disagree": 0}, "on_each_pair's_order": {"agree": 2, "disagree": 1}, "mean_difference": 0.193, "mean_absolute_difference_as_percent_of_the_mean_size": 12.6, "mean_absolute_difference_in_changes_between_members_as_percent_of_their_mean_size": 56.7}}}]}